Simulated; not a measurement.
{"formula": "Li2AlB5O10", "space_group": "P2_1/c", "property": "electric field gradients and quadrupole couplings", "method": {"name": "r²SCAN", "program": "dft", "known_error": "In our tests on 74 crystals, 83 quadrupole couplings of various elements lay typically 10% from the measured ones, and within 25% four times in five, though small ones can be far off."}, "notes": ["The gradients are for atoms at rest. Vzz is the tensor's principal value of largest size. A coupling is the size of eQVzz/h, for the isotope's tabulated quadrupole moment Q (Stone, IAEA, INDC(NDS)-0833, 2021). A site's number counts its element's sites in the structure's order.", "The remaining notes are on the crystal's structure and ground state.", "The gap in r²SCAN is typically 20 to 30% too narrow, by our tests."], "structure": {"cell": {"a": 7.058, "b": 14.925, "c": 7.055, "beta": 90.71}, "sites": [["Li", "4e", 0.1015, 0.1718, 0.498], ["Li", "4e", 0.3016, 0.5711, 0.5864], ["Al", "4e", 0.1488, 0.1244, 0.0376], ["B", "4e", 0.2008, 0.0287, 0.4022], ["B", "4e", 0.2108, 0.7207, 0.52], ["B", "4e", 0.2416, 0, 0.7361], ["B", "4e", 0.3199, 0.6199, 0.0067], ["B", "4e", 0.4552, 0.2463, 0.4996], ["O", "4e", 0.081, 0.6544, 0.5318], ["O", "4e", 0.1492, 0.092, 0.2749], ["O", "4e", 0.1633, 0.0518, 0.5907], ["O", "4e", 0.1682, 0.6912, 0.9927], ["O", "4e", 0.2399, 0.0312, 0.9176], ["O", "4e", 0.2735, 0.2248, 0.0122], ["O", "4e", 0.2812, 0.5512, 0.8587], ["O", "4e", 0.3175, 0.5804, 0.1954], ["O", "4e", 0.3994, 0.6934, 0.5404], ["O", "4e", 0.4964, 0.159, 0.5267]], "relaxed_in": "r²SCAN", "starting_structure": "a measured one from the Crystallography Open Database"}, "values": {"sites": {"Li1": {"Vzz_1e21_V_per_m2": -0.149, "asymmetry": 0.33, "isotope": "7Li", "quadrupole_coupling_size_MHz": 0.144, "highest_NQR_line_MHz": 0.073}, "Li2": {"Vzz_1e21_V_per_m2": -0.132, "asymmetry": 0.76, "isotope": "7Li", "quadrupole_coupling_size_MHz": 0.128, "highest_NQR_line_MHz": 0.07}, "Al": {"Vzz_1e21_V_per_m2": -1.0, "asymmetry": 0.35, "Vzz_axis": "at 56° to its shortest bond (to O)", "isotope": "27Al", "quadrupole_coupling_size_MHz": 3.53, "highest_NQR_line_MHz": 1.04}, "B1": {"Vzz_1e21_V_per_m2": 2.53, "asymmetry": 0.29, "isotope": "11B", "quadrupole_coupling_size_MHz": 2.48, "highest_NQR_line_MHz": 1.26}, "B2": {"Vzz_1e21_V_per_m2": 2.51, "asymmetry": 0.28, "isotope": "11B", "quadrupole_coupling_size_MHz": 2.47, "highest_NQR_line_MHz": 1.25}, "B3": {"Vzz_1e21_V_per_m2": 2.53, "asymmetry": 0.34, "isotope": "11B", "quadrupole_coupling_size_MHz": 2.49, "highest_NQR_line_MHz": 1.27}, "B4": {"Vzz_1e21_V_per_m2": -0.52, "asymmetry": 0.52, "isotope": "11B", "quadrupole_coupling_size_MHz": 0.51, "highest_NQR_line_MHz": 0.266}, "B5": {"Vzz_1e21_V_per_m2": 2.52, "asymmetry": 0.35, "isotope": "11B", "quadrupole_coupling_size_MHz": 2.47, "highest_NQR_line_MHz": 1.26}, "O1": {"Vzz_1e21_V_per_m2": 7.6, "asymmetry": 0.53, "isotope": "17O", "quadrupole_coupling_size_MHz": 4.7, "highest_NQR_line_MHz": 1.34}, "O2": {"Vzz_1e21_V_per_m2": 7.33, "asymmetry": 0.46, "isotope": "17O", "quadrupole_coupling_size_MHz": 4.54, "highest_NQR_line_MHz": 1.31}, "O3": {"Vzz_1e21_V_per_m2": 7.8, "asymmetry": 0.28, "isotope": "17O", "quadrupole_coupling_size_MHz": 4.83, "highest_NQR_line_MHz": 1.43}, "O4": {"Vzz_1e21_V_per_m2": 8.03, "asymmetry": 0.16, "isotope": "17O", "quadrupole_coupling_size_MHz": 4.97, "highest_NQR_line_MHz": 1.48}, "O5": {"Vzz_1e21_V_per_m2": 6.69, "asymmetry": 0.42, "isotope": "17O", "quadrupole_coupling_size_MHz": 4.14, "highest_NQR_line_MHz": 1.2}, "O6": {"Vzz_1e21_V_per_m2": 6.75, "asymmetry": 0.45, "isotope": "17O", "quadrupole_coupling_size_MHz": 4.18, "highest_NQR_line_MHz": 1.21}, "O7": {"Vzz_1e21_V_per_m2": 8.17, "asymmetry": 0.25, "isotope": "17O", "quadrupole_coupling_size_MHz": 5.06, "highest_NQR_line_MHz": 1.5}, "O8": {"Vzz_1e21_V_per_m2": 8.71, "asymmetry": 0.14, "isotope": "17O", "quadrupole_coupling_size_MHz": 5.39, "highest_NQR_line_MHz": 1.61}, "O9": {"Vzz_1e21_V_per_m2": 7.87, "asymmetry": 0.31, "isotope": "17O", "quadrupole_coupling_size_MHz": 4.87, "highest_NQR_line_MHz": 1.44}, "O10": {"Vzz_1e21_V_per_m2": 8.66, "asymmetry": 0.18, "isotope": "17O", "quadrupole_coupling_size_MHz": 5.36, "highest_NQR_line_MHz": 1.6}}}, "ground_state": {"method": "r²SCAN", "program": "dft", "energy_above_hull_meV_per_atom": 9, "magnetic_order": "none"}, "notes_on_the_results": {"notes": ["By Löwdin's projections, Al's p orbital along the axis of Vzz holds 0.39 electrons, and the two across it 0.37 each on average. These counts move charge from anions to cations, so they compare only between sites with like neighbours, and to about 0.03 electron. In our tests an imbalance of under 0.2 electron followed the gradient poorly."]}, "run_times": {"this_property": ["r²SCAN single point with electric field gradients (72 atoms, 60 k-points): 27 s on 16 vCPUs (AMD EPYC).", "r²SCAN single point (72 atoms, 60 k-points): 45 s on 16 vCPUs (AMD EPYC).", "Together these used 19 vCPU-minutes."]}}